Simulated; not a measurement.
{"formula": "Sc2W3O12", "space_group": "Pbcn", "property": "thermal expansion", "method": {"name": "the quasi-harmonic approximation to first order (Grüneisen's relation), by finite displacements in r²SCAN", "program": "The DFT code for the forces and stresses, with our own scripts for the phonons and their sums", "known_error": "In our test of r²SCAN on 31 insulators without moments, mostly simple and all bonded in three dimensions, which left out unsettled results, the mean coefficient near 300 K was typically 9% from the measured one, and nine in ten were within 20%."}, "notes": ["Wavevectors q are in the reciprocal axes of the conventional cell.", "The values leave out spin–orbit coupling.", "The remaining notes are on the crystal's structure and ground state.", "In a wide-gap oxide of Ti, V, Nb, Ta, Mo or W, the gap in r²SCAN is typically 0 to 15% below the measured edge of absorption, by our tests."], "caution": "Some of these results are doubtful; see the notes after them.", "values": {"mean_linear_expansion_at_300_K_1e-6_per_K": null}, "structure": {"cell": {"a": 13.365, "b": 9.621, "c": 9.718}, "sites": [["Sc", "8d", 0.119, 0.2493, 0.0342], ["W", "4c", 0, 0.9755, 0.25], ["W", "8d", 0.1444, 0.3959, 0.3809], ["O", "8d", 0.0275, 0.3216, 0.4247], ["O", "8d", 0.0604, 0.1301, 0.8742], ["O", "8d", 0.0904, 0.0828, 0.1689], ["O", "8d", 0.1397, 0.4219, 0.9081], ["O", "8d", 0.1692, 0.3634, 0.2044], ["O", "8d", 0.2392, 0.3212, 0.4853]], "relaxed_in": "r²SCAN", "starting_structure": "a measured one from the Crystallography Open Database"}, "ground_state": {"method": "r²SCAN", "program": "dft", "energy_above_hull_meV_per_atom": 0, "magnetic_order": "none"}, "notes_on_the_results": {"notes": ["The expansion isn't settled, since its modes vary so much over the zone that the coarser set's wavevectors don't stand for them, to judge by the learned potentials PET-OMAD and PET-MAD, on structures that the potentials relaxed and DFT didn't. Also, its modes vary too much over the zone: a set of wavevectors and a finer one give mean linear coefficients of −4.2 and −7.4 × 10⁻⁶/K, and differ by up to 4.1 along an axis. Also, at the wavevectors that were sampled some modes change so steeply with strain that by 300 K the terms which this first-order theory leaves out are large. The mode most at fault lies at 16 cm⁻¹, with 47% of its kinetic energy on O, and has a Grüneisen parameter of −35.5. Taken at face value it gives a mean linear coefficient of −7.4 × 10⁻⁶/K. The numbers that follow may be far off, and aren't counted as results. The phonons are frozen waves at 4 special wavevectors, in supercells of up to 136 atoms, with the crystal pulled and pushed by up to 0.8%. As a check, a set that samples the zone more coarsely (one special wavevector, in a supercell of 136 atoms) gives a mean coefficient of −4.2 × 10⁻⁶/K and a mean Grüneisen parameter of −0.27, both at 300 K. Along an axis the two sets' coefficients differ by up to 4.1 × 10⁻⁶/K. Both sets were chosen from the lattice alone, since none of the learned potentials could guide the choice.", "At 300 K the mean linear coefficient is −7.4 × 10⁻⁶/K: −2.4 along a, −11.8 along b and −8.1 along c. The mean coefficient is −8.3 at 200 K, −6.9 at 400 K, −6.5 at 500 K, −6.1 at 700 K, −5.8 at 1000 K and −5.7 at 1300 K, and averages −6.3 from 300 to 1000 K. The modes and the stiffness are kept as at 0 K, so above 300 K a real crystal's coefficient usually rises further than these do. At 100 K these wavevectors give −9.5, which may be far off, since they stand poorly for the lowest modes.", "At 300 K the coefficient is the mean Grüneisen parameter, −0.48, times the heat capacity, 1.67 J/(K cm³), over three times the bulk modulus, 36.1 GPa by Reuss's bound, all at the volume that zero-point motion gives at 0 K. The first two multiply to the thermal pressure coefficient, by which the pressure rises at fixed volume: −0.81 MPa/K. The full quasi-harmonic approximation, which lets the crystal soften as it swells, gives −21.3 × 10⁻⁶/K, which differs by over 15%, and so isn't counted as a result. In our test on alkali halides it was 30 to 60% above measurement in PBEsol, and 10 to 25% in r²SCAN, while the first-order value was within 10% in both. Here the full approximation takes each frequency as a straight line in the strain. In our test on seven cubic crystals, a fifth to a third of its rise over the first-order value came from that simplification.", "The lowest third of the modes, at 106 cm⁻¹ on average and with 56% of their kinetic energy on O, have a Grüneisen parameter of −1.57, and add −10.5 × 10⁻⁶/K to the mean coefficient. For the middle third (294 cm⁻¹, 70% on O) those are 0.19 and 1.1, and for the highest (749 cm⁻¹, 86% on O) 0.71 and 2.0. In the coarser set of wavevectors the parameters differ from these by up to 0.47, and the frequencies by up to 1%.", "Modes with a negative Grüneisen parameter, which stiffen as the crystal swells, take 11.1 × 10⁻⁶/K from the mean coefficient, which is more than the rest adds. They lie at 55 cm⁻¹ on average, with 48% of their kinetic energy on W.", "If the cell were held, the thermal pressure would grow by −0.30 along a, −1.58 along b and −1.41 along c, in MPa/K. The compliances that turn that into strain, at the volume of 0 K, are S₁₁ = 17.8, S₂₂ = 14.0, S₃₃ = 13.6, S₁₂ = −1.81, S₁₃ = −0.07 and S₂₃ = −6.99 per TPa.", "Zero-point motion changes the static crystal's volume by +0.49%, and warming to 300 K by a further −0.72%, which makes 18.33 Å³ per atom. That takes the bulk modulus from the static crystal's 34.6 GPa to 34.1. The heat capacity at 300 K is 18.5 J/(K·mol of atoms) at constant volume, and 18.6 at constant pressure.", "The calculated modes' frequencies follow, in cm⁻¹ at the volume of 0 K, with each one's Grüneisen parameter under an even pressure in brackets. At q = (1/2, 0, 0), which stands for 25.0% of the zone: 2 × 24 (−1.73), 2 × 26 (−3.66), 2 × 38 (−2.59), 2 × 47 (−4.01), 2 × 48 (−6.98), 2 × 56 (−3.15), 2 × 64 (−1.32), 2 × 64 (−3.47), 2 × 68 (−1.50), 2 × 72 (−0.13), 2 × 75 (−0.47), 2 × 77 (−0.90), 2 × 79 (−1.70), 2 × 83 (−0.32), 2 × 85 (0.41), 2 × 91 (0.43), 2 × 93 (0.24), 2 × 95 (−0.39), 2 × 108 (−0.76), 2 × 109 (−0.99), 2 × 112 (−0.09), 2 × 118 (−0.66), 2 × 122 (0.93), 2 × 134 (−0.76), 2 × 141 (−1.43), 2 × 149 (0.13), 2 × 152 (−0.29), 2 × 163 (−0.85), 2 × 164 (−0.22), 2 × 175 (−0.49), 2 × 181 (0.26), 2 × 187 (−0.06), 2 × 198 (−0.05), 2 × 199 (−0.17), 2 × 203 (0.50), 2 × 207 (0.61), 2 × 248 (0.18), 2 × 248 (0.16), 2 × 252 (0.22), 2 × 257 (−0.01), 2 × 264 (−0.08), 2 × 266 (0.05), 2 × 268 (−0.07), 2 × 269 (0.05), 2 × 273 (0.11), 2 × 279 (−0.22), 2 × 281 (−0.31), 2 × 285 (0.35), 2 × 285 (−0.07), 2 × 290 (0.04), 2 × 295 (−0.23), 2 × 297 (0.11), 2 × 302 (−0.20), 2 × 306 (−0.21), 2 × 311 (0.35), 2 × 313 (0.18), 2 × 314 (0.11), 2 × 317 (0.22), 2 × 321 (0.20), 2 × 324 (0.61), 2 × 331 (0.69), 2 × 333 (0.59), 2 × 339 (0.74), 2 × 340 (0.22), 2 × 343 (0.19), 2 × 344 (0.38), 2 × 352 (0.73), 2 × 356 (0.71), 2 × 357 (0.78), 2 × 358 (0.77), 2 × 361 (0.94), 2 × 364 (0.77), 2 × 365 (0.85), 2 × 376 (1.17), 2 × 380 (1.30), 2 × 394 (0.95), 2 × 405 (1.23), 2 × 412 (1.19), 2 × 820 (0.41), 2 × 824 (0.45), 2 × 825 (0.38), 2 × 826 (0.47), 2 × 826 (0.41), 2 × 829 (0.41), 2 × 833 (0.37), 2 × 834 (0.36), 2 × 835 (0.39), 2 × 837 (0.39), 2 × 838 (0.37), 2 × 839 (0.37), 2 × 841 (0.40), 2 × 842 (0.36), 2 × 958 (0.37), 2 × 984 (0.19), 2 × 990 (0.25), 2 × 1000 (0.26), 2 × 1011 (0.28), 2 × 1012 (0.28), 2 × 1015 (0.31), 2 × 1016 (0.30), 2 × 1022 (0.34), 2 × 1028 (0.26). At q = (1/2, 0, 1/2), which stands for 25.0% of the zone: 4 × 22 (−19), 4 × 46 (−4.27), 4 × 54 (−3.21), 4 × 57 (−1.40), 4 × 71 (−1.79), 4 × 83 (−0.34), 4 × 84 (0.11), 4 × 91 (−0.76), 4 × 100 (−0.37), 4 × 114 (−0.53), 4 × 119 (−0.26), 4 × 128 (−0.83), 4 × 139 (0.53), 4 × 156 (−0.65), 4 × 170 (0.28), 4 × 173 (0.35), 4 × 192 (−0.40), 4 × 206 (−0.06), 4 × 253 (0.08), 4 × 257 (0.20), 4 × 262 (0.05), 4 × 269 (−0.07), 4 × 273 (0.14), 4 × 285 (−0.09), 4 × 291 (0.10), 4 × 297 (0.00), 4 × 302 (0.03), 4 × 309 (0.05), 4 × 316 (0.00), 4 × 323 (0.17), 4 × 329 (0.55), 4 × 339 (0.38), 4 × 343 (0.53), 4 × 351 (0.88), 4 × 361 (0.66), 4 × 365 (0.90), 4 × 376 (1.02), 4 × 386 (1.24), 4 × 406 (1.16), 4 × 824 (0.46), 4 × 826 (0.41), 4 × 827 (0.38), 4 × 832 (0.38), 4 × 835 (0.38), 4 × 838 (0.43), 4 × 842 (0.37), 4 × 976 (0.28), 4 × 991 (0.24), 4 × 1010 (0.28), 4 × 1016 (0.30), 4 × 1026 (0.30). At q = (1/2, 1/2, 0), which stands for 25.0% of the zone: 2 × 20 (−29), 2 × 22 (−17), 2 × 44 (−2.26), 2 × 49 (−3.89), 2 × 54 (−1.06), 2 × 55 (−1.88), 2 × 58 (−2.01), 2 × 58 (−0.08), 2 × 66 (−0.65), 2 × 73 (0.62), 2 × 77 (−0.68), 2 × 78 (−1.26), 2 × 82 (−0.37), 2 × 88 (−0.33), 2 × 89 (−0.21), 2 × 99 (−0.46), 2 × 100 (−0.22), 2 × 104 (−1.53), 2 × 108 (−1.33), 2 × 116 (−1.87), 2 × 121 (0.25), 2 × 124 (−0.26), 2 × 128 (−0.95), 2 × 135 (0.06), 2 × 135 (0.92), 2 × 142 (−0.68), 2 × 153 (−0.33), 2 × 156 (0.01), 2 × 165 (−0.69), 2 × 168 (−0.16), 2 × 170 (0.12), 2 × 179 (0.66), 2 × 191 (−0.32), 2 × 195 (0.33), 2 × 201 (−0.14), 2 × 202 (−0.14), 2 × 248 (−0.10), 2 × 253 (0.09), 2 × 256 (0.08), 2 × 259 (0.02), 2 × 260 (0.47), 2 × 267 (0.02), 2 × 269 (−0.15), 2 × 272 (−0.02), 2 × 273 (−0.03), 2 × 274 (0.28), 2 × 280 (−0.04), 2 × 284 (−0.19), 2 × 286 (0.25), 2 × 289 (−0.01), 2 × 298 (−0.33), 2 × 300 (−0.11), 2 × 301 (−0.27), 2 × 303 (0.05), 2 × 310 (0.45), 2 × 312 (0.02), 2 × 317 (0.46), 2 × 322 (0.20), 2 × 324 (0.08), 2 × 331 (0.27), 2 × 331 (0.35), 2 × 335 (0.49), 2 × 335 (0.53), 2 × 339 (0.05), 2 × 341 (0.60), 2 × 347 (0.92), 2 × 348 (0.52), 2 × 354 (0.47), 2 × 356 (0.85), 2 × 358 (0.99), 2 × 364 (0.83), 2 × 364 (0.96), 2 × 374 (1.16), 2 × 377 (0.85), 2 × 383 (1.28), 2 × 387 (1.21), 2 × 404 (1.11), 2 × 405 (1.13), 2 × 822 (0.41), 2 × 823 (0.40), 2 × 825 (0.40), 4 × 828 (0.42), 2 × 829 (0.42), 2 × 831 (0.42), 2 × 834 (0.39), 2 × 835 (0.38), 2 × 837 (0.39), 2 × 838 (0.49), 2 × 839 (0.36), 2 × 840 (0.37), 2 × 842 (0.37), 2 × 976 (0.26), 2 × 978 (0.27), 2 × 988 (0.27), 2 × 994 (0.24), 2 × 1011 (0.27), 2 × 1013 (0.28), 2 × 1014 (0.34), 2 × 1019 (0.31), 2 × 1023 (0.28), 2 × 1025 (0.26). At q = (1/2, 1/2, 1/2), which stands for 25.0% of the zone: 4 × 34 (−5.46), 4 × 43 (−3.18), 4 × 45 (−2.66), 4 × 57 (−2.38), 4 × 67 (−1.24), 4 × 75 (−1.13), 4 × 84 (−0.06), 4 × 90 (−0.64), 4 × 97 (0.01), 4 × 111 (0.53), 4 × 126 (−0.76), 4 × 131 (−1.36), 4 × 143 (0.15), 4 × 150 (−0.27), 4 × 162 (−1.01), 4 × 191 (−0.20), 4 × 202 (−0.14), 4 × 204 (0.99), 4 × 242 (0.01), 4 × 252 (0.06), 4 × 264 (−0.01), 4 × 271 (0.13), 4 × 273 (0.10), 4 × 284 (−0.12), 4 × 288 (0.12), 4 × 299 (0.09), 4 × 305 (−0.20), 4 × 309 (0.04), 4 × 316 (0.34), 4 × 319 (0.41), 4 × 329 (0.35), 4 × 338 (0.48), 4 × 342 (0.62), 4 × 353 (0.81), 4 × 355 (0.70), 4 × 361 (0.84), 4 × 370 (0.95), 4 × 392 (1.10), 4 × 413 (1.09), 4 × 824 (0.39), 4 × 826 (0.48), 4 × 829 (0.37), 4 × 832 (0.38), 4 × 836 (0.38), 4 × 838 (0.46), 4 × 842 (0.36), 4 × 980 (0.27), 4 × 985 (0.26), 4 × 1010 (0.28), 4 × 1021 (0.26), 4 × 1023 (0.31).", "In DFT the crystal has no imaginary mode at the wavevectors that were calculated for these numbers, at the volume that it has at rest. It is stable throughout the zone in the learned potentials PET-OMAD, PET-MAD and PET-OMat, on structures that the potentials relaxed and DFT didn't. Left out are defects, melting and other changes of phase, and any anharmonicity beyond the modes' shift with strain.", "In its harmonic spectrum, by frozen waves, a mode at Γ or on the zone's boundary is too soft, beside the calculation's noise, to be sure of its frequency or that it's real."]}, "run_times": {"this_property": ["The learned potential PET-OMAD, relaxation, and quasi-harmonic phonons in supercells (68-atom unit cell): 25 min on 16 vCPUs (AMD EPYC).", "The learned potential PET-MAD, relaxation, and quasi-harmonic phonons in supercells (68-atom unit cell): 35 min on 16 vCPUs (AMD EPYC).", "The learned potential PET-OMat, relaxation, and quasi-harmonic phonons in supercells (68-atom unit cell): 24 min on 16 vCPUs (AMD EPYC).", "r²SCAN single point, 19 runs (68 atoms, 24 k-points): 35 s to 4.6 min each on 4 vCPUs, summing to 28 min.", "r²SCAN single point, 671 runs: from 12 s (68 atoms, 24 k-points) to 8.7 min (136 atoms, 9 k-points) on 16 vCPUs, summing to 25 h.", "Together these used 420 vCPU-hours."]}}